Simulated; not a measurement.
{"formula": "MgCo4P12O36", "space_group": "P1", "property": "magnetic ground state among collinear orders", "method": {"name": "r²SCAN+U (U = 2.3 eV on Co)", "program": "dft", "known_error": "On oxides and halides with a U in our tests, it told rightly whether a magnet has a net moment or is an antiferromagnet in 158 of 184, missed measured ordered moments by 0.3 μB on average, and gave an order to 10 of 11 that really have none. Its competing phases and elements may have used any of our builds. Put on one zero, their energies agreed within 0.13 meV per atom in nine of ten, but about one magnetic run in fifty ended in another state."}, "notes": ["The moments are spins alone, and a site's is that within a sphere whose radius is about 0.4 of its atom's shortest bond.", "A label such as Co1 counts that element's sites, in the structure's order.", "In our tests on oxides, the gap in r²SCAN with a U missed measured ones by 0.5 eV on average, and was about as often too wide as too narrow."], "caution": "Some of these results are doubtful; see the notes after them.", "structure": {"cell": {"a": 8.509, "b": 8.565, "c": 8.713, "alpha": 90.8, "beta": 91.74, "gamma": 90.74}, "sites": [["Mg", "1a", 0, -0.004, 0.0042], ["Co", "1a", 0.1163, 0.7317, 0.3192], ["Co", "1a", 0.358, 0.4486, 0.8091], ["Co", "1a", 0.6178, 0.9429, 0.5925], ["Co", "1a", 0.8416, 0.2487, 0.1311], ["P", "1a", 0.0366, 0.2611, 0.7608], ["P", "1a", 0.1717, 0.0976, 0.2907], ["P", "1a", 0.1966, 0.7961, 0.8916], ["P", "1a", 0.2813, 0.4085, 0.4053], ["P", "1a", 0.3184, 0.0845, 0.7407], ["P", "1a", 0.4516, 0.9077, 0.2676], ["P", "1a", 0.5115, 0.4122, 0.1487], ["P", "1a", 0.6579, 0.579, 0.6499], ["P", "1a", 0.6668, 0.8923, -0.0004], ["P", "1a", 0.776, 0.2817, 0.5211], ["P", "1a", 0.7937, 0.6062, 0.1398], ["P", "1a", 0.9413, 0.7645, 0.6446], ["O", "1a", 0.0279, 0.8268, 0.803], ["O", "1a", 0.0606, 0.6969, 0.5467], ["O", "1a", 0.08, 0.1575, 0.1516], ["O", "1a", 0.0966, 0.9644, 0.3678], ["O", "1a", 0.1366, 0.3959, 0.8192], ["O", "1a", 0.1403, 0.8041, 0.0533], ["O", "1a", 0.1465, 0.1333, 0.6825], ["O", "1a", 0.1678, 0.5042, 0.3177], ["O", "1a", 0.2081, 0.2338, 0.4077], ["O", "1a", 0.2731, 0.9678, 0.8758], ["O", "1a", 0.2928, 0.6762, 0.8207], ["O", "1a", 0.332, 0.4435, 0.5672], ["O", "1a", 0.3414, 0.0545, 0.2306], ["O", "1a", 0.3566, 0.7712, 0.3118], ["O", "1a", 0.3888, 0.4681, 0.0355], ["O", "1a", 0.3937, 0.9966, 0.6142], ["O", "1a", 0.4002, 0.2213, 0.815], ["O", "1a", 0.4357, 0.379, 0.3094], ["O", "1a", 0.5148, 0.879, 0.0977], ["O", "1a", 0.5749, 0.5053, 0.7812], ["O", "1a", 0.5882, 0.9617, 0.3686], ["O", "1a", 0.5814, 0.7141, 0.5735], ["O", "1a", 0.6061, 0.2755, 0.1043], ["O", "1a", 0.6218, 0.9233, 0.8374], ["O", "1a", 0.6254, 0.5562, 0.2011], ["O", "1a", 0.6767, 0.169, 0.6055], ["O", "1a", 0.6954, 0.4501, 0.525], ["O", "1a", 0.7411, 0.7228, 0.0037], ["O", "1a", 0.7872, 0.0003, 0.0784], ["O", "1a", 0.8232, 0.2521, 0.3623], ["O", "1a", 0.8295, 0.6309, 0.7121], ["O", "1a", 0.8409, 0.8977, 0.5936], ["O", "1a", 0.8699, 0.4701, 0.0652], ["O", "1a", 0.8801, 0.6969, 0.2623], ["O", "1a", 0.9345, 0.3199, 0.6219], ["O", "1a", 0.9403, 0.1769, 0.8749]], "relaxed_in": "r²SCAN+U (U = 2.3 eV on Co)", "starting_structure": "a calculated one from the Materials Project"}, "values": {"magnetic_order": "ferrimagnetic", "kind_of_order_is_decided_in_this_method": false, "net_moment_μB_per_formula_unit": 0.0, "site_moments_μB": {"Co1": 2.63, "Co2": -3.11, "Co3": 3.1, "Co4": -2.61, "O2": 0.03, "O5": -0.1, "O11": -0.04, "O12": -0.04, "O15": -0.09, "O16": 0.07, "O17": -0.07, "O20": -0.1, "O21": 0.09, "O22": 0.07, "O24": 0.03, "O26": 0.07, "O32": 0.1}, "list_of_orders": [{"order": "spins opposed in none of the Co1–Co4 pairs at 4.96 Å, none of the Co1–Co3 pairs at 5.12 Å, all of the Co2–Co3 pairs at 5.16 Å and none of the Co3–Co4 pairs at 5.22 Å", "energy_meV_per_magnetic_atom": -0.3}, {"order": "spins opposed in all of the Co1–Co4 pairs at 4.96 Å, none of the Co1–Co3 pairs at 5.12 Å, none of the Co2–Co3 pairs at 5.16 Å and none of the Co3–Co4 pairs at 5.22 Å", "energy_meV_per_magnetic_atom": -0.3}, {"order": "spins opposed in none of the Co1–Co4 pairs at 4.96 Å, none of the Co1–Co3 pairs at 5.12 Å, all of the Co2–Co3 pairs at 5.16 Å and all of the Co3–Co4 pairs at 5.22 Å", "energy_meV_per_magnetic_atom": -0.2}, {"order": "the ground state's order (spins opposed in all of the Co1–Co4 pairs at 4.96 Å, none of the Co1–Co3 pairs at 5.12 Å, all of the Co2–Co3 pairs at 5.16 Å and all of the Co3–Co4 pairs at 5.22 Å)", "energy_meV_per_magnetic_atom": -0.1}, {"order": "parallel spins", "energy_meV_per_magnetic_atom": 0}]}, "ground_state": {"method": "r²SCAN+U", "program": "dft", "energy_above_hull_meV_per_atom": 60}, "notes_on_the_results": {"notes": ["By their coarse meshes of k-points, the list's energies can be several meV off.", "The lowest orders that were compared lie within 1 meV per magnetic atom of each other, so in this method the crystal would order only below about 10 K, if at all, unless other pairs of spins couple more strongly.", "The magnetic order is undecided, since the lowest states are too close to rank with confidence. One of them has a net moment of 14.0 μB per formula unit, and the values are for another. Its opposed Co moments are equal, as in an antiferromagnet, and it counts as ferrimagnetic only because no symmetry relates their sites. Spins are opposed in all of the Co1–Co4 pairs at 4.96 Å and in none of the Co1–Co3 pairs at 5.12 Å.", "No state is clearly lower than this one, of those found from 37 collinear starts. The list's distances and energies, per Co, are from rougher runs with fewer k-points, on the structure relaxed from parallel spins. With the full k-points, and relaxed only where that promised a gain, this state lies 0.1 meV per Co below parallel spins. Relaxing this order promised next to no gain, so its structure is the one to which the parallel start relaxed. In the rougher runs, an opposed order at +1.6 meV per Co has a gap in r²SCAN+U that is 0.06 eV narrower than parallel spins'. The list leaves out further states, from −0.2 up.", "The electrons with a U may settle in several states, and this is the lowest that a search found in this cell."]}}